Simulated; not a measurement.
{"fragment": "CH2OH", "formula": "CH3O", "covered_by": "O*, 12 in the cell, or 10.7 a nm²", "face": "Mo(110)", "about": "Part of a network of reactions for the thermal atomic layer deposition of Mo on itself. The slab was cut from the crystal at rev-vdW-DF2's lattice (a = 3.149 Å), and is 6.7 Å thick, with its lowest 50% of atoms held. In rev-vdW-DF2's tests of this slab with Cl, CO and an adatom, a finer k-mesh than the energies' moved an energy of adsorption by up to 0.03 eV (1.5%), a wider cell (where the site was the same) by 0.02 eV (0.8%), and more held layers by 0.02 eV (0.9%), where the percentages are of those energies' mean size. ", "method": "Plane-wave PAW DFT in our DFT code. rev-vdW-DF2 made the structures and vibrations, from starts that learned potentials proposed, and r²SCAN+rVV10, optB88-vdW and RPBE are single points on those structures. optB88-vdW is close kin to rev-vdW-DF2, so their agreement shows little. RPBE has no dispersion, so it binds large fragments too weakly, to the slab and to each other. A star marks what is adsorbed. Energies are electronic, with no zero-point energy unless they say so. PET-MAD ran with D3 dispersion. The slab is Mo64, with its lowest 32 atoms held, in a cell of 1.12 nm² by 22.5 Å, with a dipole correction. Its k-mesh is 2×2 shifted for structures and 3×3 for energies, which are extrapolated from a Gaussian smearing of 0.2 eV. Each energy had a search for lower electronic states. rev-vdW-DF2's also tested for a magnet, and the other methods have spin only where it found one. In a bond or a structure the slab's atoms are marked (s) and the layer's (l), and z is from the slab's highest atom under the layer alone. Atoms count as bonded within 1.22 times the sum of their covalent radii plus 0.1 Å, and hollows of different stacking aren't told apart. Wavenumbers are with the slab held still, so by the reduced mass the stretch of a bond to one of its atoms is too low, by up to about half where that atom is much the lighter. The layer is held still too, so the stretch of a heavy atom's bond to one of its light atoms can be several times too low. The layer's copies are spectators, and whatever the equation names is added to them. Every structure has that same count, which stay whole on the slab but are arranged anew, and its energy is taken against the layer alone, as its own search arranged it, which needn't be the lowest way. What is added can squeeze the spectators into the rest of a small cell, which can cost more than on a wide face at this coverage. Only a metal atom that is added, bare or in a complex, may bond to spectators, and not if one of its ligands is their like. Any other bond to one counts as another species, and so as another step. Whether such a layer would form, or last at a process's temperature, isn't tested here.", "the_layer_alone_in_rev-vdW-DF2": {"copies_by_their_bonds": {"O to 3 Mo": 11, "O to 4 Mo": 1}}, "known_errors": ["Against 9 binding energies of H, O and small molecules on Ru, Rh and Ir, derived from measurements, the mean absolute error was 0.33 eV (29% of the mean size) in rev-vdW-DF2, 0.49 (43%) in r²SCAN+rVV10, 0.33 (29%) in optB88-vdW and 0.29 (25%) in RPBE. In rev-vdW-DF2, all of them were too strong. RPBE's error is mostly that of NH₃ and two alkanes, which it binds too weakly or not at all. In rev-vdW-DF2, 7 differences between them of over 0.2 eV (0.61 on average) were 25% off, and 100% had the right sign. So rev-vdW-DF2 missed our pass mark (0.2 eV and 25%, with differences under 50% off and 85% right in sign). Trends between faces are barely tested. No measured case had a halogen, a precursor or a large ligand, or was on Mo or a compound.", "That check is of clean faces. Among spectators only two values were checked, water's binding among O on Ru and CO's barrier to burning among O on Rh (with 0.44 of a layer, against the measured 0.5), and the mean absolute error was 0.18 eV (20% of the mean size) in rev-vdW-DF2, 0.33 (37%) in r²SCAN+rVV10, 0.18 (21%) in optB88-vdW and 0.27 (30%) in RPBE. These are too few for a pass.", "A lower arrangement may exist. A fragment that is no step's reactant has seldom had such a start.", "Of 161 random states and tops on covered faces, a search twice as long from another seed found one lower by over 0.1 eV for 29 (18%), by 1.12 eV at most, and only a higher one for 25. It found one for 1 of the 2 that had none.", "In 14 random cases with no spin in the narrower cells, VASP's r²SCAN+rVV10 gave the saddles' heights over their two ends within 0.008 eV of this program's on average (1.0% of their mean size), and 0.04 eV at worst."], "search": "The learned potential PET-MAD relaxed 72 starts, and then 32 changes to the lowest. Some were set aside, as it bonded to a spectator (16 starts). Another learned potential relaxed the lowest again. DFT relaxed 5 of the proposed structures.", "reaction": "CH4(g) + H2O(g) → CH2OH* + 1.5 H2(g)", "its_energy_eV": {"covered": {"rev-vdW-DF2": 0.77, "r²SCAN+rVV10": 0.77, "optB88-vdW": 0.73, "RPBE": 1.72, "range": "0.99 eV, 99% of their mean size (0.04 eV without RPBE)", "signs": "agree"}, "clean": {"rev-vdW-DF2": 0.48, "r²SCAN+rVV10": 0.46, "optB88-vdW": 0.48, "RPBE": 1.33}}, "rise_from_the_clean_face_eV": {"rev-vdW-DF2": 0.3, "r²SCAN+rVV10": 0.31, "optB88-vdW": 0.25, "RPBE": 0.39, "range": "0.14 eV, 45% of their mean size (0.06 eV without RPBE)", "signs": "agree"}, "in_rev-vdW-DF2": {"bonded": "C to 1 Mo; O to 2 Mo", "bonded_on_the_clean_face": "C to 2 Mo; O to 1 Mo", "bonds_to_the_slab_Å": {"C1–Mo(s)": [2.21], "O4–Mo(s)": [2.3, 2.34]}, "own_bonds_Å": {"C1–H2": 1.1, "C1–H3": 1.1, "C1–O4": 1.49, "O4–H5": 0.98}, "bader_charge_e": -0.35, "bader_charges_e": {"C1": 0.05, "H2": 0.05, "H3": 0.06, "O4": -1.1, "H5": 0.59}, "work_function_eV": {"the_layer_alone": 5.94, "with_it": 5.4}, "wavenumbers_cm-1": "131 169 213 324 446 506 593 813 1076 1135 1213 1400 2921 3000 3499", "to_the_nearest_spectators_Å": ["C1–O(l) 2.79", "O4–O(l) 2.80", "H3–O(l) 2.94"], "structure_Å": "C1 0.00 0.00 1.97; H2 0.96 -0.04 2.51; H3 -0.76 0.53 2.57; O4 -0.46 -1.40 1.74; H5 -0.25 -2.02 2.48; Mo(s) -0.05 0.97 -0.02; Mo(s) 0.77 -1.58 -0.20; Mo(s) -1.88 -1.60 -0.11; O(l) 0.60 2.58 1.08; O(l) 2.06 -2.43 1.07; O(l) -2.27 2.54 1.06"}, "run_times": ["a search for a fragment's layers with the learned potential PET-MAD (89 atoms): 1,288 s on 16 vCPUs (AMD EPYC).", "anneals by molecular dynamics, and relaxations with a learned potential, and not DFT (76 atoms): 125 s on one shared H100.", "relaxations with a learned potential, and not DFT, 2 runs (76 to 81 atoms): 2 s each on one shared H100.", "rev-vdW-DF2 relaxation of a slab in our DFT code, 10 runs (76 to 81 atoms): 40 to 417 s each on 16 vCPUs (AMD EPYC, Intel Xeon).", "rev-vdW-DF2 single point on a slab in our DFT code, with a search for lower electronic states, 4 runs (76 to 81 atoms): 17 to 753 s each on 16 vCPUs (AMD EPYC, Intel Xeon).", "a search for a fragment's poses with the learned potential PET-MAD (69 atoms): 102 s on 16 vCPUs (AMD EPYC).", "a search for a fragment's poses among spectators with the learned potential PET-MAD (81 atoms): 208 s on 16 vCPUs (AMD EPYC).", "r²SCAN+rVV10 single point on a slab in our DFT code, with a search for lower electronic states, 2 runs (76 to 81 atoms): 117 to 372 s each on 16 vCPUs (AMD EPYC, Intel Xeon).", "optB88-vdW single point on a slab in our DFT code, with a search for lower electronic states, 2 runs (76 to 81 atoms): 35 to 45 s each on 16 vCPUs (AMD EPYC).", "RPBE single point on a slab in our DFT code, with a search for lower electronic states, 2 runs (76 to 81 atoms): 31 to 63 s each on 16 vCPUs (AMD EPYC).", "rev-vdW-DF2 force constants of an adsorbate by finite differences in our DFT code (81 atoms): 391 s on 16 vCPUs (AMD EPYC)."]}